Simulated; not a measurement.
{"material": "amorphous Ta₀.₈B₀.₂O₂.₃ on Si₃Ge", "family": "amorphous insulators on silicon, germanium and other cubic channels", "design": {"channel": "Si3Ge", "host": "Ta", "guest": "B", "share": 0.2, "nitrogen": 0}, "what": "one cell of amorphous Ta₀.₈B₀.₂O₂.₃", "formula": "Ta24B6O69", "method": "Quenched from the melt with the learned potential PET-MAD, which also gave the vibrations, and relaxed with its cell in r²SCAN (our DFT code). The gap with vibrations is from one snapshot, so its difference from the gap at rest is noisy. A gap is at Γ. It passes over one filled level for every 20 anions, and up to as many empty ones that are spread over fewer than ten atoms. The optical permittivity is from r²SCAN in VASP.", "check_against_measurements": {"summary": "This method failed its check, against internal photoemission from one group on 12 channels and photoemission from seven groups on silicon. Between channels, a change in the insulator's conduction edge over the channel's valence edge was 0.68 eV off (root mean square), where 0.5 was allowed and predicting no change gives 0.70. A change of insulator was 0.69 eV off for electrons, against 0.64, and 0.87 for holes, against 0.92. Without silica, both were about twice as far off as predicting no change. Against internal photoemission, the conduction edges of insulators other than silica lay 0.5 eV too low on silicon, on average, and 0.5 eV too high on germanium. Barriers for holes were 0.7 eV too high on average, and Al₂O₃'s and HfO₂'s on silicon 0.9 to 2.3 eV too high. Nine of the alloy channels weren't compared, SiGe among them. The channel's gap, which the barrier for electrons subtracts, is unchecked, as are the density, the permittivity and the bonds.", "properties": {}}, "caveats": ["By our own rule, a cell is partly crystallised if its cations' strongest Bragg peak is over half a perfect crystal's. Glassy ones have 0.15 to 0.4 of it, and some lie between.", "The hybrid's gaps of these glasses can miss those of real films by about 2 eV either way. Silica's is 9.9 eV against a measured 8.9 (Afanas'ev and Stesmans, 2000)."], "quench_ps": 13.8, "partly_crystallised": false, "density_g_cm3": 6.215, "optical_permittivity_zz": 3.687, "gap_ev": {"r2scan": 3.996, "hse06": 5.087, "dielectric_dependent_pbe0": 6.056, "dielectric_dependent_pbe0_with_vibrations": 5.692}, "cations": {"B": {"anions_around": 3.0, "median_bond_angstrom": 1.371}, "Ta": {"anions_around": 5.625, "median_bond_angstrom": 1.942}}, "largest_force_left_ev_angstrom": 0.054, "structure_from_learned_potential": {"lattice_angstrom": [[11.426, 0.0, 0.0], [0.0, 11.426, 0.0], [0.0, 0.0, 11.426]], "sites_fractional": [["O", 0.0672, 0.6037, 0.6023], ["Ta", 0.1556, 0.5834, 0.9685], ["O", 0.7344, 0.7904, 0.6693], ["O", 0.6955, 0.078, 0.4873], ["Ta", 0.7331, 0.4401, 0.4592], ["O", 0.0769, 0.0874, 0.6315], ["O", 0.5537, 0.0655, 0.2968], ["Ta", 0.187, 0.646, 0.4842], ["O", 0.2454, 0.9826, 0.0506], ["O", 0.9021, 0.1211, 0.7784], ["Ta", 0.9226, 0.2499, 0.888], ["O", 0.2988, 0.5686, 0.3745], ["O", 0.4804, 0.8645, 0.6592], ["O", 0.5649, 0.6182, 0.6911], ["O", 0.7576, 0.6136, 0.4675], ["Ta", 0.3531, 0.9605, 0.7188], ["Ta", 0.4169, 0.211, 0.8241], ["Ta", 0.6052, 0.4594, 0.6967], ["O", 0.9117, 0.8245, 0.7751], ["Ta", 0.2039, 0.1326, 0.983], ["O", 0.3542, 0.8122, 0.1028], ["O", 0.2681, 0.4956, 0.5739], ["O", 0.2199, 0.3727, 0.2195], ["B", 0.0008, 0.3921, 0.3878], ["O", 0.1783, 0.5124, 0.8138], ["O", 0.1571, 0.6368, 0.1287], ["O", 0.1192, 0.4328, 0.0202], ["O", 0.64, 0.5093, 0.3033], ["O", 0.8314, 0.9159, 0.0336], ["O", 0.3277, 0.5983, 0.9772], ["O", 0.4768, 0.0798, 0.7448], ["O", 0.7442, 0.4009, 0.6216], ["B", 0.8295, 0.7485, 0.725], ["O", 0.9962, 0.4926, 0.2013], ["O", 0.5695, 0.5565, 0.0617], ["O", 0.2918, 0.0706, 0.8385], ["O", 0.7618, 0.2158, 0.9217], ["O", 0.6889, 0.4839, 0.8396], ["O", 0.8602, 0.7895, 0.4199], ["O", 0.4258, 0.3924, 0.3574], ["Ta", 0.7014, 0.1356, 0.329], ["Ta", 0.4413, 0.6763, 0.0612], ["B", 0.3305, 0.9282, 0.113], ["O", 0.7114, 0.1629, 0.1571], ["O", 0.7841, 0.7277, 0.9378], ["O", 0.3952, 0.994, 0.1912], ["Ta", 0.201, 0.1881, 0.5995], ["O", 0.8977, 0.4255, 0.4354], ["Ta", 0.0569, 0.338, 0.1511], ["Ta", 0.2611, 0.3909, 0.3693], ["O", 0.0074, 0.3001, 0.3106], ["O", 0.9177, 0.408, 0.8386], ["O", 0.6738, 0.7507, 0.1551], ["O", 0.9367, 0.2779, 0.052], ["O", 0.3164, 0.8299, 0.8239], ["O", 0.8951, 0.959, 0.5954], ["O", 0.1376, 0.1898, 0.1207], ["Ta", 0.9486, 0.8182, 0.9595], ["B", 0.1968, 0.8304, 0.8272], ["O", 0.8431, 0.6395, 0.2781], ["O", 0.0817, 0.1933, 0.8886], ["O", 0.0863, 0.317, 0.6378], ["B", 0.5124, 0.0061, 0.2021], ["O", 0.2561, 0.7674, 0.5439], ["O", 0.301, 0.2621, 0.7069], ["O", 0.5055, 0.3439, 0.7589], ["O", 0.538, 0.7636, 0.9593], ["Ta", 0.661, 0.1183, 0.0047], ["O", 0.0126, 0.9611, 0.9068], ["O", 0.8228, 0.0177, 0.325], ["O", 0.4601, 0.6379, 0.2302], ["O", 0.4937, 0.6787, 0.4751], ["O", 0.9832, 0.7811, 0.1196], ["O", 0.5255, 0.1902, 0.9598], ["Ta", 0.8348, 0.5497, 0.888], ["O", 0.5688, 0.4664, 0.5169], ["Ta", 0.4782, 0.5539, 0.3704], ["O", 0.8012, 0.5241, 0.0566], ["Ta", 0.1382, 0.4701, 0.6644], ["O", 0.9851, 0.6237, 0.9444], ["O", 0.3151, 0.2492, 0.9595], ["O", 0.6591, 0.9808, 0.9077], ["O", 0.8466, 0.631, 0.7417], ["O", 0.6463, 0.8533, 0.4709], ["Ta", 0.6786, 0.847, 0.0092], ["Ta", 0.5825, 0.7598, 0.5935], ["Ta", 0.989, 0.9882, 0.7327], ["Ta", 0.6939, 0.5883, 0.1614], ["O", 0.7086, 0.2945, 0.3773], ["B", 0.8197, 0.6824, 0.3912], ["O", 0.2341, 0.2453, 0.4487], ["O", 0.1326, 0.7648, 0.9044], ["O", 0.1521, 0.9057, 0.7415], ["O", 0.1023, 0.4503, 0.4218], ["O", 0.5874, 0.9725, 0.1115], ["Ta", 0.0195, 0.6546, 0.2192], ["O", 0.295, 0.0458, 0.5911], ["Ta", 0.7908, 0.9373, 0.4706], ["O", 0.0868, 0.7014, 0.3601]]}, "structure_after_r2scan": {"lattice_angstrom": [[11.808, 0.14, -0.18], [0.14, 10.896, -0.231], [-0.18, -0.231, 11.455]], "sites_fractional": [["O", 0.0687, 0.6627, 0.5947], ["Ta", 0.1388, 0.6013, 0.9777], ["O", 0.7394, 0.7831, 0.6727], ["O", 0.7319, 0.0862, 0.4798], ["Ta", 0.7446, 0.4392, 0.4556], ["O", 0.0744, 0.0922, 0.6515], ["O", 0.574, 0.0525, 0.2952], ["Ta", 0.2021, 0.6811, 0.5026], ["O", 0.2705, 0.9851, 0.0467], ["O", 0.9009, 0.109, 0.7863], ["Ta", 0.9296, 0.2343, 0.9065], ["O", 0.3099, 0.5699, 0.4126], ["O", 0.496, 0.8679, 0.6367], ["O", 0.5709, 0.6195, 0.6761], ["O", 0.7532, 0.6231, 0.4641], ["Ta", 0.3582, 0.9521, 0.6915], ["Ta", 0.4216, 0.2136, 0.8143], ["Ta", 0.6113, 0.4541, 0.6877], ["O", 0.9024, 0.8273, 0.7882], ["Ta", 0.2239, 0.1371, 0.9766], ["O", 0.3587, 0.797, 0.1024], ["O", 0.2515, 0.5354, 0.6145], ["O", 0.2193, 0.3917, 0.2309], ["B", 0.0094, 0.4093, 0.4012], ["O", 0.1196, 0.5257, 0.8174], ["O", 0.1247, 0.678, 0.1304], ["O", 0.0975, 0.4431, 0.032], ["O", 0.6336, 0.5012, 0.2993], ["O", 0.784, 0.9452, 0.0172], ["O", 0.3043, 0.5615, 0.9974], ["O", 0.4716, 0.0849, 0.7161], ["O", 0.7493, 0.3929, 0.6131], ["B", 0.8335, 0.7427, 0.7291], ["O", 0.0079, 0.5157, 0.2245], ["O", 0.5599, 0.5256, 0.0629], ["O", 0.305, 0.0684, 0.828], ["O", 0.7718, 0.1983, 0.9298], ["O", 0.6943, 0.4863, 0.8296], ["O", 0.8862, 0.7724, 0.395], ["O", 0.4168, 0.3743, 0.3694], ["Ta", 0.7179, 0.1271, 0.3116], ["Ta", 0.4263, 0.6406, 0.0652], ["B", 0.3431, 0.921, 0.1164], ["O", 0.7039, 0.1581, 0.1478], ["O", 0.7614, 0.7261, 0.9299], ["O", 0.4046, 0.9822, 0.2053], ["Ta", 0.1876, 0.1992, 0.61], ["O", 0.908, 0.4423, 0.4486], ["Ta", 0.0655, 0.3441, 0.1593], ["Ta", 0.2577, 0.3942, 0.383], ["O", 0.0203, 0.3141, 0.3196], ["O", 0.9152, 0.3951, 0.8543], ["O", 0.6527, 0.7376, 0.1414], ["O", 0.9462, 0.2599, 0.0712], ["O", 0.3263, 0.8282, 0.8023], ["O", 0.9169, 0.937, 0.5913], ["O", 0.1592, 0.201, 0.1158], ["Ta", 0.9086, 0.8378, 0.9787], ["B", 0.2139, 0.823, 0.8247], ["O", 0.8227, 0.6207, 0.2695], ["O", 0.088, 0.1829, 0.8918], ["O", 0.0776, 0.3374, 0.6304], ["B", 0.5175, 0.998, 0.2013], ["O", 0.2798, 0.8066, 0.567], ["O", 0.2922, 0.2733, 0.7126], ["O", 0.5065, 0.3464, 0.744], ["O", 0.5125, 0.7254, 0.9483], ["Ta", 0.6668, 0.0984, 0.9921], ["O", 0.0043, 0.9549, 0.9308], ["O", 0.8346, 0.0038, 0.3084], ["O", 0.4346, 0.6013, 0.2273], ["O", 0.5109, 0.6834, 0.4561], ["O", 0.9383, 0.803, 0.1389], ["O", 0.5398, 0.1861, 0.9372], ["Ta", 0.8368, 0.5471, 0.889], ["O", 0.5802, 0.4566, 0.5061], ["Ta", 0.4818, 0.5353, 0.3714], ["O", 0.7965, 0.514, 0.0496], ["Ta", 0.1081, 0.5062, 0.6586], ["O", 0.9673, 0.6525, 0.9529], ["O", 0.3281, 0.2571, 0.9564], ["O", 0.6162, 0.9554, 0.885], ["O", 0.8604, 0.62, 0.7393], ["O", 0.6783, 0.8531, 0.4647], ["Ta", 0.6338, 0.826, 0.9859], ["Ta", 0.6013, 0.7592, 0.5787], ["Ta", 0.9951, 0.9766, 0.7391], ["Ta", 0.6878, 0.5723, 0.155], ["O", 0.7386, 0.2946, 0.3591], ["B", 0.8162, 0.6743, 0.3801], ["O", 0.2235, 0.2486, 0.4576], ["O", 0.1745, 0.7512, 0.9063], ["O", 0.1425, 0.8943, 0.7561], ["O", 0.1071, 0.4701, 0.4441], ["O", 0.5724, 0.966, 0.0979], ["Ta", 0.0082, 0.6843, 0.242], ["O", 0.2807, 0.0492, 0.5845], ["Ta", 0.8141, 0.9363, 0.4629], ["O", 0.115, 0.7275, 0.3654]]}, "run_times": ["r²SCAN and HSE06 on the channel's crystal in our DFT code (8 atoms): 120 s on 16 vCPUs (Intel Xeon).", "melt, quench and vibrations of the glass with PET-MAD, 6 runs (99 atoms): 1,955 to 2,280 s each on 4 vCPUs (AMD EPYC).", "r²SCAN relaxation of the glass in our DFT code, 6 runs (99 atoms): 195 to 463 s each on 16 vCPUs (AMD EPYC).", "levels of the glass in our DFT code, once with HSE06 and twice with dielectric-dependent PBE0, 6 runs (99 atoms): 195 to 840 s each on 16 vCPUs (AMD EPYC, Intel Xeon).", "melt and quench of the insulator on the channel with PET-MAD, 10 runs (216 atoms): 594 to 1,890 s each on 16 vCPUs (AMD EPYC, Intel Xeon).", "r²SCAN relaxation of the stack in our DFT code, 10 runs (216 atoms): 143 to 432 s each on 16 vCPUs (AMD EPYC, Intel Xeon)."]}